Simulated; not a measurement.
{"formula": "CsYZnTe3", "space_group": "Cmcm", "property": "band gap", "method": {"name": "HSE06, without phonons or spin–orbit coupling, but for the values that name the coupling", "program": "dft", "known_error": "In our tests on 150 semiconductors to which it gave 1 to 4 eV, HSE06 missed the measured gap by 0.3 eV on average, and was up to about 1 eV too narrow in ionic ones."}, "notes": ["The change that spin–orbit coupling makes to the gap is from HSE06 made self-consistent with it.", "In our tests on 16 gaps under 4 eV, HSE06 with the coupling was 0.2 eV narrower than measured on average, and it can be 1 eV narrower in an ionic crystal.", "Coordinates of k are in the reciprocal axes of the conventional cell."], "values": {"band_gap_eV": 2.11, "gap_type": "indirect, but nearly direct", "valence_top_at": "Γ", "conduction_bottom_at": "zone-boundary point k = (0, 1, 0)", "least_direct_gap_eV": 2.14, "least_direct_gap_at": "Γ", "band_gap_with_spin_orbit_eV": 1.87, "least_direct_gap_with_spin_orbit_eV": 1.9}, "structure": {"cell": {"a": 4.385, "b": 16.731, "c": 11.638}, "sites": [["Cs", "4c", 0, 0.2557, 0.25], ["Y", "4a", 0, 0, 0], ["Zn", "4c", 0, 0.5404, 0.25], ["Te", "4c", 0, 0.9419, 0.25], ["Te", "8f", 0, 0.3768, 0.5574]], "relaxed_in": "r²SCAN+rVV10", "starting_structure": "a measured one from the Crystallography Open Database"}, "ground_state": {"method": "r²SCAN+rVV10", "program": "dft", "energy_above_hull_meV_per_atom": 0, "band_gap_eV": 1.73, "band_gap_with_spin_orbit_eV": 1.52, "magnetic_order": "none"}, "run_times": {"this_property": ["HSE06 single point with band energies, 2 runs (12 atoms): 19 s (24 k-points, bands at 3 k-points) and 19 s (10 k-points, bands at 1 k-point) on 16 vCPUs.", "HSE06+SOC single point with band energies (12 atoms, 10 k-points, bands at 1 k-point): 50 s on 32 vCPUs (AMD EPYC).", "Together these used 37 vCPU-minutes."]}}